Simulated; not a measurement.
{"material": "amorphous Hf₇₀Sc₁₈Al₁₂ oxynitride with 50% N", "nominal_atomic_percent": {"Al": 4.84, "Hf": 28.23, "N": 29.84, "O": 29.84, "Sc": 7.26}, "how_its_cells_were_made": "The learned potential PET-MAD-S 1.6 cooled 6 melts of about 101 atoms (starting temperature 4400 to 4500 K) at 96 to 290 K/ps, with its pressure corrected to DFT's, to 45% of their starting temperature, and then to 300 K in a few ps. VASP, in r²SCAN+rVV10 without spin, then relaxed each glass's atoms and volume at 0 K. Springs kept the hot anions from pairing. So fast a quench leaves more disorder than a real glass has, and the composition may really crystallise or unmix.", "cell": "Number 6 of 6. One cell's values scatter about the glass's.", "atoms_in_the_cell": {"Al": 5, "Hf": 28, "N": 30, "O": 29, "Sc": 7}, "structure": {"method": "A learned potential's quench, last relaxed in r²SCAN+rVV10 by our DFT code.", "cubic_cell_side_angstrom": 10.686, "positions_angstrom": {"Al": [[10.04, 5.76, 2.53], [2.77, 2.06, 3.18], [9.36, 3.24, 4.88], [4.6, 7.77, 4.24], [0.44, 4.99, 5.27]], "Hf": [[7.73, 0.25, 0.89], [9.89, 7.16, 7.84], [9.69, 1.42, 7.03], [1.64, 9.7, 7.64], [7.03, 8.81, 5.39], [2.46, 9.71, 4.53], [2.36, 7.29, 9.91], [2.62, 1.67, 9.16], [4.64, 10.67, 6.73], [2.07, 6.73, 2.6], [8.4, 6.0, 10.67], [10.12, 8.81, 4.56], [2.44, 9.81, 1.39], [6.93, 1.96, 8.66], [6.47, 2.4, 5.44], [10.11, 0.8, 2.99], [5.48, 10.55, 3.19], [4.8, 2.12, 0.8], [7.69, 5.74, 4.88], [7.87, 9.41, 8.43], [4.5, 4.71, 4.69], [2.02, 2.3, 5.94], [4.45, 4.11, 7.9], [2.23, 4.23, 0.51], [8.27, 4.33, 7.9], [10.31, 8.83, 0.14], [5.37, 5.11, 10.57], [4.78, 10.06, 9.86]], "N": [[0.58, 8.37, 9.0], [6.49, 4.1, 3.98], [9.58, 4.94, 4.22], [1.35, 7.95, 0.96], [6.53, 6.59, 0.68], [3.51, 0.39, 3.02], [9.62, 5.38, 9.03], [0.14, 3.21, 6.05], [5.39, 1.91, 7.3], [8.91, 10.38, 10.02], [3.24, 8.42, 2.96], [3.95, 8.63, 5.71], [2.6, 3.19, 7.63], [8.75, 8.67, 6.75], [6.65, 4.18, 9.06], [6.01, 8.57, 3.43], [0.72, 0.85, 8.14], [5.85, 9.22, 7.96], [8.84, 9.87, 2.36], [1.04, 8.64, 5.86], [9.23, 2.6, 8.71], [6.18, 1.03, 10.21], [2.69, 0.42, 5.97], [8.35, 7.61, 4.22], [3.96, 3.37, 10.0], [6.13, 0.21, 5.09], [8.17, 2.92, 6.27], [3.39, 10.54, 8.41], [3.77, 8.6, 0.08], [3.44, 0.67, 0.22]], "O": [[5.73, 4.21, 6.28], [3.47, 5.95, 0.86], [8.72, 2.17, 3.7], [0.64, 10.63, 0.7], [1.12, 2.82, 10.18], [9.8, 0.18, 5.04], [1.74, 5.36, 9.57], [6.22, 9.47, 1.07], [3.27, 3.14, 1.93], [0.92, 5.1, 1.81], [0.59, 5.87, 6.84], [9.39, 7.2, 1.26], [3.49, 2.94, 4.63], [6.09, 3.71, 1.11], [4.59, 5.98, 8.87], [6.36, 1.41, 2.24], [0.26, 7.16, 3.42], [1.08, 1.99, 3.58], [8.83, 4.78, 1.55], [0.81, 9.88, 3.3], [3.82, 5.65, 6.43], [9.11, 1.76, 1.23], [6.08, 7.01, 5.65], [1.98, 5.53, 4.54], [7.93, 0.54, 7.53], [4.36, 6.21, 3.42], [2.85, 7.79, 7.95], [8.43, 5.94, 6.69], [8.62, 7.76, 9.46]], "Sc": [[4.96, 7.73, 1.51], [7.75, 8.17, 2.28], [0.58, 4.11, 8.44], [10.22, 1.39, 10.15], [4.83, 7.4, 7.39], [2.23, 6.93, 6.19], [7.62, 3.3, 2.31]]}}, "density": {"method": "The volume that VASP's r²SCAN+rVV10 gave after the learned potential's quench.", "known_error": "It was 4% from the measured density (root mean square) in 45 oxide glasses and dense films.", "g_per_cm3": 8.62}, "thermal_conductivity": {"method": "Calculated by the harmonic theory of Allen and Feldman, in r²SCAN+rVV10 without spin, by our plane-wave PAW DFT code. That relaxed the cell's atoms again at its volume, to 0.003 eV/Å, and found its force constants by perturbation theory, at 500 eV and Γ. They were interpolated to 4×4×4 wavevectors, with the long-ranged forces of the Born charges. A mode's diffusivity sums its couplings to the others by the heat flux, and we gave that sum's delta function a Gaussian's standard deviation of 1.2 meV, which is four spacings of the lower half of the modes. The modes have Bose–Einstein statistics, and the structure is frozen at every temperature. Anharmonicity, the long free paths of sound waves, any electrons' heat and a film's interfaces are left out.", "known_error": "It usually reads low, and it failed its check on films. For about 55 bulk oxide glasses at room temperature, it gave a median 0.8 of the measured value, and 0.65 to 1.1 for eight in ten. About a quarter of those were measured as diffusivities, which we multiplied by our own heat capacities. For 19 oxide and nitride films the median was 0.8 too, but that range was 0.5 to 1.6, and it predicted the changes between one laboratory's films no better than assuming none. In–Zn and In–Ga–Zn oxides read 0.45 to 0.75, and no oxide of Hf or Zr could be checked. Other temperatures are nearly unchecked, and the cold values can be much lower still, as Si₃N₄'s was at 100 K.", "at_300_k_w_per_m_k": 0.813, "along_x_y_and_z_at_300_k_w_per_m_k": [0.819, 0.788, 0.831], "by_temperature_w_per_m_k": {"100 K": 0.381, "150 K": 0.533, "200 K": 0.654, "250 K": 0.746, "300 K": 0.813, "400 K": 0.898, "500 K": 0.946, "600 K": 0.975}}, "dielectric_response": {"method": "Perturbation theory in r²SCAN+rVV10 by our DFT code, on a shifted 2×2×2 mesh, with the ions' part from the harmonic modes at Γ. One soft mode can dominate that part in a cell.", "known_error": "These weren't themselves checked against measurements. In 356 oxide cells both constants were a median 2% above those of a method in VASP, whose static constant erred by about 25% against measured oxides. That one was 1.6 to 1.8 times too high for five of nine films with much La or Zr, and only 0.4 to 0.6 of the four highest measured constants, those of Nb₂O₅, SrTa₂O₆, LaLuO₃ and a bismuth borate.", "electronic_dielectric_constant": 5.96, "static_dielectric_constant": 31.2, "mean_born_charges_e": {"Al": 2.96, "Hf": 4.8, "N": -3.3, "O": -2.68, "Sc": 3.93}}, "notes_on_the_results": {"remarks": ["1 of the 6 melts showed Bragg peaks at first, and ended amorphous only when cooled again, faster."]}, "run_times": ["r²SCAN+rVV10 relaxation, perturbation theory with a field and Allen–Feldman sums in our DFT code (99 atoms): 869 s on 16 vCPUs (AMD EPYC)."]}